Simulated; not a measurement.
{"formula": "SrPtPoO6", "space_group": "P312", "property": "electric field gradients and quadrupole couplings", "method": {"name": "r²SCAN", "program": "dft", "known_error": "In our tests on 74 crystals, 83 quadrupole couplings of various elements lay typically 10% from the measured ones, and within 25% four times in five, though small ones can be far off."}, "notes": ["The gradients are for atoms at rest. Vzz is the tensor's principal value of largest size. A coupling is the size of eQVzz/h, for the isotope's tabulated quadrupole moment Q (Stone, IAEA, INDC(NDS)-0833, 2021).", "Spin–orbit coupling is left out, which can move the gradients at and beside Pt and Po. In our tests it moved some heavy elements' by next to nothing, and Bi's in Bi₂Se₃ by over half.", "We haven't compared a gradient at Po with measurement, so the known error doesn't cover it.", "The remaining notes are on the crystal's structure and ground state.", "Nearly all the compounds of Po from which the hull is built are copies of like elements' compounds, so a missing competing phase is likelier than usual.", "In our tests on compounds of Rh, Ir, Pd, Pt or Au with oxygen or a halogen, the gap in r²SCAN was typically 30 to 50% narrower than HSE06's, which may itself be too wide."], "values": {"sites": {"Sr": {"Vzz_1e21_V_per_m2": -5.38, "asymmetry": 0.0, "isotope": "87Sr", "quadrupole_coupling_size_MHz": 39.7, "highest_NQR_line_MHz": 6.61}, "Pt": {"Vzz_1e21_V_per_m2": null}, "Po": {"Vzz_1e21_V_per_m2": 20.6, "asymmetry": 0.0}, "O": {"Vzz_1e21_V_per_m2": -13.5, "asymmetry": 0.57, "Vzz_axis": "at 88° to its shortest bond (to Pt)", "isotope": "17O", "quadrupole_coupling_size_MHz": 8.38, "highest_NQR_line_MHz": 2.38}}}, "structure": {"cell": {"a": 5.383, "c": 5.378}, "sites": [["Sr", "1a", 0, 0, 0], ["Pt", "1d", "1/3", "2/3", 0.5], ["Po", "1f", "2/3", "1/3", 0.5], ["O", "6l", 0.0128, 0.3719, 0.706]], "relaxed_in": "r²SCAN", "starting_structure": "a guess, made by putting other elements into another crystal's structure, with its cell estimated from like compounds, by learned potentials and a fit to DFT's volumes"}, "ground_state": {"method": "r²SCAN", "program": "dft", "energy_above_hull_meV_per_atom": 0, "magnetic_order": "none"}, "notes_on_the_results": {"notes": ["In 10²¹ V/m², Vzz comes out as +1.31 (asymmetry 0.00) at Pt. That isn't given as a value, since it's what is left of large parts that cancel, on which our codes have disagreed.", "By Löwdin's projections, O's p orbital along the axis of Vzz holds 1.87 electrons, and the two across it 1.53 each on average. These counts move charge from anions to cations, so they compare only between sites with like neighbours, and to about 0.03 electron. In our tests such counts followed large changes of a gradient, but not always those of about 10%."]}, "run_times": {"this_property": ["r²SCAN single point with electric field gradients (9 atoms, 7×7×7 k-mesh): 30 s on 4 vCPUs (Intel Xeon).", "r²SCAN single point (9 atoms, 7×7×7 k-mesh): 36 s on 4 vCPUs (Intel Xeon).", "Together these used 4.4 vCPU-minutes."]}}